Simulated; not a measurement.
{"formula": "LaIn4SnS8", "space_group": "R3m", "property": "Bader charges", "method": {"name": "r²SCAN+rVV10, with Bader's analysis of the density", "program": "our DFT code", "known_error": "In our tests on over 100 crystals, our DFT code's and VASP's mean charges of an element differed by 0.01 e in the median, and by about 0.3 e at most, in perchlorates, where our DFT code's match a calculation with all the electrons."}, "notes": ["Sites are numbered by element in the order of the structure's list, and are given only where an element's atoms differ by 0.05 e or more.", "A Bader charge is not an oxidation state: in a salt it's usually smaller, and in an alloy it also counts how the atoms share the space.", "Our own script averages the atoms' charges, and gives any maximum of the density on a bond between two like atoms of a non-metal or metalloid to those atoms.", "Electrons between the atoms, as in an electride, count as an atom's unless the density has a maximum there.", "The values leave out spin–orbit coupling."], "structure": {"cell": {"a": 7.696, "c": 21.282}, "sites": [["La", "3a", 0, 0, 0], ["In", "3a", 0, 0, 0.3744], ["In", "9b", 0.1671, 0.8329, 0.835], ["Sn", "3a", 0, 0, 0.6304], ["S", "3a", 0, 0, 0.2338], ["S", "3a", 0, 0, 0.7764], ["S", "9b", 0.159, 0.841, 0.0941], ["S", "9b", 0.1732, 0.8268, 0.5736]], "relaxed_in": "r²SCAN+rVV10", "starting_structure": "a calculated one from the Alexandria database"}, "values": {"mean_charges_e": {"La": 1.99, "In": 1.32, "Sn": 1.04, "S": -1.04}, "charges_of_unlike_sites_e": {"In1": 1.0, "In2": 1.43, "S1": -0.92, "S2": -0.93, "S3": -1.07, "S4": -1.09}, "mean_basin_volumes_Å3": {"La": 22.1, "In": 18.3, "Sn": 29.2, "S": 29.9}}, "ground_state": {"method": "r²SCAN+rVV10", "program": "our DFT code", "energy_above_hull_meV_per_atom": 135, "magnetic_order": "none"}, "run_times": {"this_property": ["Our DFT code, r²SCAN+rVV10 single point with Bader charges (14 atoms, 320 k-points): 41 s on 16 vCPUs (Intel Xeon)."]}}